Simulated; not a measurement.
{"formula": "CsRbK2OI2", "space_group": "I4mm", "property": "electric field gradients and quadrupole couplings", "method": {"name": "r²SCAN+rVV10", "program": "dft", "known_error": "In our tests on 74 crystals, 83 quadrupole couplings of various elements lay typically 10% from the measured ones, and within 25% four times in five, though small ones can be far off."}, "notes": ["The gradients are for atoms at rest. Vzz is the tensor's principal value of largest size. A coupling is the size of eQVzz/h, for the isotope's tabulated quadrupole moment Q (Stone, IAEA, INDC(NDS)-0833, 2021). A site's number counts its element's sites in the structure's order.", "Spin–orbit coupling is left out, which can move the gradients at and beside I. In our tests it moved some heavy elements' by next to nothing, and Bi's in Bi₂Se₃ by over half.", "The remaining notes are on the crystal's structure and ground state.", "The gap in r²SCAN+rVV10 is typically 20 to 30% too narrow, by our tests."], "values": {"sites": {"Cs": {"Vzz_1e21_V_per_m2": -11.2, "asymmetry": 0.0, "isotope": "133Cs", "quadrupole_coupling_size_MHz": 0.927, "highest_NQR_line_MHz": 0.199}, "Rb": {"Vzz_1e21_V_per_m2": -7.93, "asymmetry": 0.0, "isotope": "87Rb", "quadrupole_coupling_size_MHz": 25.6, "highest_NQR_line_MHz": 12.8}, "K": {"Vzz_1e21_V_per_m2": -7.41, "asymmetry": 0.14, "isotope": "39K", "quadrupole_coupling_size_MHz": 10.8, "highest_NQR_line_MHz": 5.42}, "O": {"Vzz_1e21_V_per_m2": -1.48, "asymmetry": 0.0, "isotope": "17O", "quadrupole_coupling_size_MHz": 0.915, "highest_NQR_line_MHz": 0.274}, "I1": {"Vzz_1e21_V_per_m2": 1.96, "asymmetry": 0.0, "Vzz_axis": "along c (towards a neighbouring Rb)", "isotope": "127I", "quadrupole_coupling_size_MHz": 32.6, "highest_NQR_line_MHz": 9.77}, "I2": {"Vzz_1e21_V_per_m2": -3.35, "asymmetry": 0.0, "Vzz_axis": "along c (towards a neighbouring Cs)", "isotope": "127I", "quadrupole_coupling_size_MHz": 55.8, "highest_NQR_line_MHz": 16.7}}}, "structure": {"cell": {"a": 5.37, "c": 18.203}, "sites": [["Cs", "2a", 0, 0, 0], ["Rb", "2a", 0, 0, 0.2987], ["K", "4b", 0, 0.5, 0.1503], ["O", "2a", 0, 0, 0.1515], ["I", "2a", 0, 0, 0.5114], ["I", "2a", 0, 0, 0.7851]], "relaxed_in": "r²SCAN+rVV10", "starting_structure": "a calculated one from the Open Quantum Materials Database"}, "ground_state": {"method": "r²SCAN+rVV10", "program": "dft", "energy_above_hull_meV_per_atom": 3, "magnetic_order": "none"}, "notes_on_the_results": {"notes": ["By Löwdin's projections, I1's p orbital along the axis of Vzz holds 1.87 electrons, and the two across it 1.80 each on average; I2's p orbital along the axis of Vzz holds 1.88 electrons, and the two across it 1.89 each on average. These counts move charge from anions to cations, so they compare only between sites with like neighbours, and to about 0.03 electron. In our tests an imbalance of under 0.2 electron followed the gradient poorly."]}, "run_times": {"this_property": ["r²SCAN+rVV10 single point with electric field gradients (7 atoms, 147 k-points): 44 s on 4 vCPUs (Intel Xeon).", "r²SCAN+rVV10 single point (7 atoms, 147 k-points): 29 s on 4 vCPUs (Intel Xeon).", "Together these used 4.9 vCPU-minutes."]}}